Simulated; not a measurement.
{"series": "The residual resistivity of Ta (bcc) with defects, about 6 for each 100 of all the crystal's sites", "what_changes": "the defect", "about": "These values are gathered from the members' own records, and the series may have further members that aren't given here. A pair of members is compared in the methods that have both. The methods disagree on it if two put it in opposite orders, each by more than any stated margin, and it's otherwise too close to tell if one is within that margin. Signs are counted likewise. A percentage is null where the mean size is within the margin. Agreement between methods doesn't show that they're right.", "quantities": [{"quantity": "the residual resistivity, in µΩ·cm", "methods_and_checks": [{"for": ["Ag on sites of Ta", "Al on sites of Ta", "Ar on sites of Ta", "Br on sites of Ta", "Cu on sites of Ta", "Ge on sites of Ta", "I on sites of Ta", "Mg on sites of Ta", "Mo on sites of Ta", "Nb on sites of Ta", "P on sites of Ta", "Ru on sites of Ta", "Si on sites of Ta", "Sn on sites of Ta", "Ti on sites of Ta", "W on sites of Ta", "Zn on sites of Ta"], "about": "The Kubo–Greenwood formula on plane-wave DFT in VASP, with our own extrapolation from an added scattering rate η to none, in three random supercells of about 200 sites, with their atoms at rest after relaxations by a learned potential and then PBEsol. The cells' scatter leaves a value unsure by several per cent or more, in all the methods alike, so close members' order is unsure. We didn't calculate whether a crystal would hold so much disorder. We compared about 680 of our results with about 3 defects for each 100 sites, in PBEsol, with the dilute limit by another method and program, which they needn't match exactly. In hosts with ample carriers, about 530 defects with no spin gave a median of 0.99 times that limit, with four fifths between 0.78 and 1.22 times, and all between 0.3 and 2.5. Another 70 weak scatterers, whose limit is under 5 µΩ·cm, gave 0.8 to 2.3 times, and 34 that were run with spin 0.2 to 1.9. In semimetals and other hosts with few carriers, 46 gave 0.1 to 3.3 times. That leaves out the cases that we call unresolved and ten whose guests lay in another place, and no larger amount was compared. The functionals share these errors, so their spread is no bound on them. This method narrowly passed its lab check on crystals. r²SCAN (or PBEsol, for three with moments) was off by a factor of 1.32 on average, where our limit for passing is 1.35, against the measured residual resistivities of 21 crystals with 2 to 26% of vacancies or solutes. It gave 0.6 to 1.3 times the measured value, but 3.5 times for one nitride whose perfect crystal is unstable. It put in the right order all ten pairs that differ only in amount, and whose measured values differ by over 20%. None had interstitials or exchanged atoms, and none was of NiAl, TiN, Ru, Mo, Rh or Ir."}, {"for": ["B between the sites", "C between the sites", "F between the sites", "H between the sites", "N between the sites", "O between the sites"], "about": "The Kubo–Greenwood formula on plane-wave DFT in VASP, with our own extrapolation from an added scattering rate η to none, in three random supercells of about 200 sites, with their atoms at rest after relaxations by a learned potential and then PBEsol. That potential alone chose the place between the sites. The cells' scatter leaves a value unsure by several per cent or more, in all the methods alike, so close members' order is unsure. We didn't calculate whether a crystal would hold so much disorder. We compared about 680 of our results with about 3 defects for each 100 sites, in PBEsol, with the dilute limit by another method and program, which they needn't match exactly. In hosts with ample carriers, about 530 defects with no spin gave a median of 0.99 times that limit, with four fifths between 0.78 and 1.22 times, and all between 0.3 and 2.5. Another 70 weak scatterers, whose limit is under 5 µΩ·cm, gave 0.8 to 2.3 times, and 34 that were run with spin 0.2 to 1.9. In semimetals and other hosts with few carriers, 46 gave 0.1 to 3.3 times. That leaves out the cases that we call unresolved and ten whose guests lay in another place, and no larger amount was compared. The functionals share these errors, so their spread is no bound on them. This method narrowly passed its lab check on crystals. r²SCAN (or PBEsol, for three with moments) was off by a factor of 1.32 on average, where our limit for passing is 1.35, against the measured residual resistivities of 21 crystals with 2 to 26% of vacancies or solutes. It gave 0.6 to 1.3 times the measured value, but 3.5 times for one nitride whose perfect crystal is unstable. It put in the right order all ten pairs that differ only in amount, and whose measured values differ by over 20%. None had interstitials or exchanged atoms, and none was of NiAl, TiN, Ru, Mo, Rh or Ir."}], "members": [{"member": "Ag on sites of Ta", "r²SCAN": 29.4, "PBEsol": 28.0, "LDA": 27.4}, {"member": "Al on sites of Ta", "r²SCAN": 31.5, "PBEsol": 30.4, "LDA": 29.9}, {"member": "Ar on sites of Ta", "note": "In the relaxation up to 12 of a cell's atoms on sites moved by over 0.6 Å, so many of its defects may have changed their form, and the name says only how they began.", "r²SCAN": 47.1, "PBEsol": 44.3, "LDA": 43.2}, {"member": "B between the sites", "r²SCAN": 34.5, "PBEsol": 32.7, "LDA": 32.3}, {"member": "Br on sites of Ta", "r²SCAN": 46.6, "PBEsol": 43.6, "LDA": 42.6}, {"member": "C between the sites", "r²SCAN": 31.0, "PBEsol": 29.6, "LDA": 29.2}, {"member": "Cu on sites of Ta", "r²SCAN": 28.1, "PBEsol": 26.9, "LDA": 26.7}, {"member": "F between the sites", "r²SCAN": 36.4, "PBEsol": 34.7, "LDA": 34.1}, {"member": "Ge on sites of Ta", "r²SCAN": 35.4, "PBEsol": 34.2, "LDA": 33.5}, {"member": "H between the sites", "r²SCAN": 4.2, "PBEsol": 4.3, "LDA": 4.3}, {"member": "I on sites of Ta", "r²SCAN": 45.3, "PBEsol": 42.4, "LDA": 41.7}, {"member": "Mg on sites of Ta", "r²SCAN": 31.1, "PBEsol": 29.8, "LDA": 29.5}, {"member": "Mo on sites of Ta", "note": "Spin–orbit coupling, which these values lack, raised the resistivity of a lone defect of their sort by 17% in our other runs.", "r²SCAN": 4.6, "PBEsol": 4.7, "LDA": 4.7}, {"member": "N between the sites", "r²SCAN": 29.1, "PBEsol": 27.7, "LDA": 27.3}, {"member": "Nb on sites of Ta", "note": "Spin–orbit coupling, which these values lack, raised the resistivity of a lone defect of their sort by 37% in our other runs.", "r²SCAN": 0.99, "PBEsol": 0.91, "LDA": 0.83}, {"member": "O between the sites", "r²SCAN": 29.8, "PBEsol": 28.6, "LDA": 28.1}, {"member": "P on sites of Ta", "r²SCAN": 44.6, "PBEsol": 43.0, "LDA": 42.4}, {"member": "Ru on sites of Ta", "r²SCAN": 9.7, "PBEsol": 9.9, "LDA": 10.4}, {"member": "Si on sites of Ta", "r²SCAN": 32.2, "PBEsol": 31.4, "LDA": 30.8}, {"member": "Sn on sites of Ta", "r²SCAN": 42.7, "PBEsol": 40.6, "LDA": 39.6}, {"member": "Ti on sites of Ta", "note": "Spin–orbit coupling, which these values lack, raised the resistivity of a lone defect of their sort by 35% in our other runs.", "r²SCAN": 4.2, "PBEsol": 3.9, "LDA": 3.7}, {"member": "W on sites of Ta", "r²SCAN": 3.0, "PBEsol": 3.1, "LDA": 3.2}, {"member": "Zn on sites of Ta", "r²SCAN": 30.7, "PBEsol": 29.4, "LDA": 28.9}], "agreement": {"margin": 2.0, "all methods": {"on_each_member's_sign": {"agree": 22, "disagree": 0, "too_close_to_tell": 1}, "on_each_pair's_order": {"agree": 209, "disagree": 0, "too_close_to_tell": 44}}, "PBEsol against r²SCAN": {"on_each_member's_sign": {"agree": 22, "disagree": 0, "too_close_to_tell": 1}, "on_each_pair's_order": {"agree": 209, "disagree": 0, "too_close_to_tell": 44}, "mean_difference": -1.22, "mean_absolute_difference_as_percent_of_the_mean_size": 4.6, "mean_absolute_difference_in_changes_between_members_as_percent_of_their_mean_size": 6.4}, "LDA against r²SCAN": {"on_each_member's_sign": {"agree": 22, "disagree": 0, "too_close_to_tell": 1}, "on_each_pair's_order": {"agree": 210, "disagree": 0, "too_close_to_tell": 43}, "mean_difference": -1.65, "mean_absolute_difference_as_percent_of_the_mean_size": 6.3, "mean_absolute_difference_in_changes_between_members_as_percent_of_their_mean_size": 8.7}}}]}